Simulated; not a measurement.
{"formula": "AuIrI4", "space_group": "C2/c", "property": "electric field gradients and quadrupole couplings", "method": {"name": "r²SCAN+rVV10", "program": "dft", "known_error": "These runs use's own PAW data, which differ from the ground state's."}, "notes": ["The gradients are for atoms at rest. Vzz is the tensor's principal value of largest size. A coupling is the size of eQVzz/h, for the isotope's tabulated quadrupole moment Q (Stone, IAEA, INDC(NDS)-0833, 2021). A site's number counts its element's sites in the structure's order.", "Spin–orbit coupling is left out, which can move the gradients at and beside Au, Ir and I. In our tests it moved some heavy elements' by next to nothing, and Bi's in Bi₂Se₃ by over half.", "The remaining notes are on the crystal's structure and ground state.", "In our tests on compounds of Rh, Ir, Pd, Pt or Au with oxygen or a halogen, the gap in r²SCAN+rVV10 was typically 30 to 50% narrower than HSE06's, which may itself be too wide."], "values": {"sites": {"Au": {"Vzz_1e21_V_per_m2": -39.4, "asymmetry": 0.04, "Vzz_axis": "towards a neighbouring I", "isotope": "197Au", "quadrupole_coupling_size_MHz": 522, "highest_NQR_line_MHz": 261}, "Ir": {"Vzz_1e21_V_per_m2": 3.17, "asymmetry": 0.21, "isotope": "191Ir", "quadrupole_coupling_size_MHz": 62.6, "highest_NQR_line_MHz": 31.5}, "I1": {"Vzz_1e21_V_per_m2": -70.4, "asymmetry": 0.3, "isotope": "127I", "quadrupole_coupling_size_MHz": 1170, "highest_NQR_line_MHz": 345}, "I2": {"Vzz_1e21_V_per_m2": -61.4, "asymmetry": 0.51, "isotope": "127I", "quadrupole_coupling_size_MHz": 1021, "highest_NQR_line_MHz": 293}}}, "structure": {"cell": {"a": 7, "b": 19.226, "c": 6.79, "beta": 99.61}, "sites": [["Au", "4e", 0, 0.1588, 0.25], ["Ir", "4e", 0, 0.5517, 0.25], ["I", "8f", 0.2156, 0.4541, 0.462], ["I", "8f", 0.2191, 0.3474, 0.95]], "relaxed_in": "r²SCAN+rVV10", "starting_structure": "a calculated one from the Alexandria database"}, "ground_state": {"method": "r²SCAN+rVV10", "program": "dft", "energy_above_hull_meV_per_atom": 81, "magnetic_order": "none"}, "notes_on_the_results": {"notes": ["By Löwdin's projections in the DFT code, Au's d orbitals hold 9.77 electrons, and dxy + dx²−y² − (dxz + dyz)/2 − dz² is +0.17, with z along the axis of Vzz. These counts move charge from anions to cations, so they compare only between sites with like neighbours, and to about 0.03 electron. A positive imbalance makes Vzz more positive, but uneven p orbitals, which aren't counted, often outweigh it.", "The gradient at Au is less sure than the known error says. Those of linear gold(I) were 11 to 38% too small, and those of square-planar gold(III) up to 1.9 mm/s off, most of all where the measured one is near zero.", "The gradient at Ir is less sure than the known error says."]}, "run_times": {"this_property": ["r²SCAN+rVV10 single point with electric field gradients (12 atoms, 108 k-points): 1.7 min on 4 vCPUs (Intel Xeon).", "r²SCAN+rVV10 single point (12 atoms, 108 k-points): 12 s on 16 vCPUs (AMD EPYC).", "Together these used 9.9 vCPU-minutes."]}}